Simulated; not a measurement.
{"formula": "AmSn3I8", "space_group": "P3m1", "property": "magnetic ground state among collinear orders", "method": {"name": "r²SCAN+rVV10", "program": "dft", "known_error": "On compounds of Ce, Yb and the actinides in our tests, it told rightly whether a magnet has a net moment or is an antiferromagnet in 29 of 41, and gave moments to 30 of 43 that have no magnetic order."}, "notes": ["The moments are spins alone, and a site's is that within a sphere whose radius is about 0.4 of its atom's shortest bond.", "A label such as I4 counts that element's sites, in the structure's order.", "The values with spin–orbit coupling rest on a further run, with no atom moved and the spins started along c. All the others leave it out.", "Nearly all the compounds of Am from which the hull is built are copies of like elements' compounds, so a missing competing phase is likelier than usual.", "A partly filled 5f shell has several states in r²SCAN, and a calculation can end in one that is up to 0.1 eV per atom above the lowest, with another gap and another ranking of the magnetic orders. In our tests against measurement, r²SCAN bound trivalent americium too weakly, by about 0.8 eV for each Am atom, and tetravalent by 0.4. So it can make americium divalent where it really isn't.", "The moments on americium are the spins alone, without the orbital moment. In trivalent americium, the usual kind, the orbital moment cancels the spin, so americium may really have no moment.", "r²SCAN puts the filled 5f levels of americium too high and the empty ones too low, so the real gap may be much wider than r²SCAN's, as it was by 1.5 to 2 eV in our tests of three dioxides.", "The ground state's two gaps alone don't show whether spin–orbit coupling has inverted the bands.", "With spin–orbit coupling a gap in r²SCAN+rVV10 is usually too narrow, unless the bands are inverted, so it needn't be nearer the real one than the gap without."], "caution": "Some of these results are doubtful; see the notes after them.", "values": {"magnetic_order": "ferromagnetic", "kind_of_order_is_decided_in_this_method": false, "net_moment_μB_per_formula_unit": 7.0, "magnetisation_T": 0.17, "site_moments_μB": {"Am": 6.69, "I4": -0.04, "I5": -0.04}, "with_spin_orbit": {"sizes_of_spin_moments_μB": {"Am": 6.51}, "net_spin_moment_μB_per_formula_unit": 6.85}, "without_it_on_the_same_k_points": {"sizes_of_spin_moments_μB": {"Am": 6.69}, "net_spin_moment_μB_per_formula_unit": 7.0}, "list_of_orders": [{"order": "spins opposed in none of the Am–Am pairs at 4.50 Å and all at 28.17 Å", "energy_meV_per_magnetic_atom": 0.0}, {"order": "parallel spins", "energy_meV_per_magnetic_atom": 0}, {"order": "spins opposed in 1/3 of the Am–Am pairs at 4.50 Å and all at 28.17 Å", "energy_meV_per_magnetic_atom": 11.5}, {"order": "spins opposed in 2/3 of the Am–Am pairs at 4.50 Å and none at 28.17 Å", "energy_meV_per_magnetic_atom": 22}]}, "structure": {"cell": {"a": 4.496, "c": 28.167}, "sites": [["Am", "1a", 0, 0, 0], ["Sn", "1a", 0, 0, 0.251], ["Sn", "1b", "1/3", "2/3", 0.5], ["Sn", "1b", "1/3", "2/3", 0.7485], ["I", "1a", 0, 0, 0.4343], ["I", "1a", 0, 0, 0.6828], ["I", "1b", "1/3", "2/3", 0.1853], ["I", "1b", "1/3", "2/3", 0.933], ["I", "1c", "2/3", "1/3", 0.067], ["I", "1c", "2/3", "1/3", 0.3166], ["I", "1c", "2/3", "1/3", 0.5657], ["I", "1c", "2/3", "1/3", 0.8141]], "relaxed_in": "r²SCAN+rVV10", "starting_structure": "a guess, made by putting other elements into another crystal's structure, with its cell estimated from like compounds, by learned potentials and a fit to DFT's volumes"}, "ground_state": {"method": "r²SCAN+rVV10", "program": "dft", "energy_above_hull_meV_per_atom": 8}, "notes_on_the_results": {"notes": ["By their coarse meshes of k-points, the list's energies can be several meV off.", "The magnetic order is undecided, since the lowest states are too close to rank with confidence. One of them has opposed spins and no net moment, and the values are for another.", "This is the lowest state found from five collinear starts. The list's distances and energies, per Am, are from rougher runs with fewer k-points, on the structure relaxed from parallel spins. With the full k-points, and relaxed only where that promised a gain, the best other state lies within 0.1 meV per Am of it. The list leaves out further states, from +22 up."]}}